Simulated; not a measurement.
{"formula": "NiSi", "space_group": "Pmmn", "property": "dilute substitutional solute", "of": {"solute": "Sb"}, "method": {"name": "r²SCAN supercell, relaxed in a fixed cell and corrected for its strain", "program": "dft", "known_error": "In pure non-magnetic metals, plain r²SCAN missed 22 measured heats of solution by 0.13 eV on average and up to 0.5, 32 changes of volume by 0.6 Å³ and up to 3.8, with transition metals' the worst, and 18 bindings with a vacancy by 0.07 eV and up to 0.2, and all three heats at saturation were 0.3 to 0.7 eV too high; no compound was checked."}, "notes": ["One atom of Sb took the place of one of Si or Ni in a supercell of 64 atoms that repeats every 9.3 Å, and the atoms were relaxed in the fixed cell. Each of two unlike sites was calculated.", "The remaining notes are on the crystal's structure and ground state.", "The measured crystal that matches it was made under high pressure, and may be only metastable at normal pressure.", "A real form can lie above another if it is made at high pressure or temperature. DFT can also misrank two forms, as r²SCAN puts rutile above anatase, and hcp Co above bcc."], "structure": {"origin_choice": 2, "cell": {"a": 2.963, "b": 3.272, "c": 4.669}, "sites": [["Ni", "2a", 0.25, 0.25, 0.1569], ["Si", "2a", 0.25, 0.25, 0.6566]], "relaxed_in": "r²SCAN", "starting_structure": "a measured one from the Crystallography Open Database"}, "values": {"replaces": "Si", "heat_of_solution_from_its_element_eV": 2.21, "chemical_potential_of_the_replaced_atom_for_that_heat_from_its_element_eV": -0.16, "heat_of_solution_at_saturation_eV": 2.21, "change_of_volume_Å3_per_solute_atom": 11.1}, "ground_state": {"method": "r²SCAN", "program": "dft", "energy_above_hull_meV_per_atom": 61, "magnetic_order": "none"}, "notes_on_the_results": {"notes": ["Its heat of solution on Si is 2.21 eV, counted from rhombohedral Sb (space group R-3m). By these energies the host lies above a mixture of other phases, and so can't grow in equilibrium. The conditions that those would set stand in for its growth, with a chemical potential, counted from the element at 0 K, of −0.16 eV for Si. The heat would be 5.48 eV on Ni. None of the compounds of Sb that were calculated would form first in that growth, so the heat at saturation is the same. The higher the heat at saturation, the less dissolves. The host lies 33 meV per atom above its competing phases of other formulas, and is taken as level with them for the chemical potentials, which is a convention: setting them by the host and some of those phases could move a heat by many times that much.", "With the Sb on Si, relaxing moves the nearest atoms: 6 Ni by 0.11 Å outwards on average; 4 Si by 0.09 Å outwards. The Sb ends 0.03 Å off the site, and as nearest neighbours has 6 Ni at 2.41 to 2.49 Å and 4 Si at 2.76 Å. By the cell's stress and the host's bulk modulus, each atom of Sb would swell the crystal by 11.1 Å³, or 98% of a mean atom's volume. For the fixed cell's strain, 0.07 eV has been taken off its energy there. For a large misfit, larger cells changed the heats by up to 0.2 eV in our three tests, and may change them by more. This state has no moments, and no run started with one on the solute.", "On Ni the Sb would change the volume by +17.9 Å³, and has 6 Si at 2.46 to 2.67 Å and 4 Ni at 2.64 Å.", "No site between the atoms was calculated. Each cell was relaxed again after the Sb had been pushed 0.3 Å off its place, so that no symmetry could hold it. That gained no more than 0.02 eV. A lower form may still have been missed. Zero-point motion and the entropy of vibrations are left out.", "The remaining notes are on the crystal's structure and ground state.", "The crystal lies 61 meV per atom above another structure of this formula, a measured one (COD 2300558) in space group Pnma."]}, "run_times": {"this_property": ["Choice of a supercell: 4 s on 16 vCPUs (AMD EPYC).", "r²SCAN single point, 7 runs: from 23 s (4 atoms, 3,456 k-points) to 4.6 min (64 atoms, 6×6×6 k-mesh) on 4 vCPUs, summing to 17 min.", "r²SCAN relaxation in a fixed cell (64 atoms, 3×3×3 k-mesh, 6 steps): 5 s on one H100 GPU.", "r²SCAN relaxation in a fixed cell, 2 runs (64 atoms, 3×3×3 k-mesh, 4 steps): 2.1 to 2.5 min each on 4 vCPUs (Intel Xeon).", "r²SCAN relaxation in a fixed cell, 3 runs (64 atoms, 3×3×3 k-mesh): from 48 s (6 steps) to 77 s (5 steps) on 16 vCPUs (AMD EPYC), summing to 3.0 min.", "Together these used 2.3 vCPU-hours and 5 s of an H100.", "Its runs, timed or not, include those on the perfect crystal, but not any shared ones behind its elements' energies and its competing phases."]}}